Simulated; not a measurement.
{"material": "amorphous Ta₀.₆La₀.₄O₂.₁ on AlGaAs₂", "family": "amorphous insulators on silicon, germanium and other cubic channels", "design": {"channel": "AlGaAs2", "host": "Ta", "guest": "La", "share": 0.4, "nitrogen": 0}, "what": "one periodic stack of amorphous Ta₀.₆La₀.₄O₂.₁ and AlGaAs₂(001), with two interfaces", "formula": "Al24Ga24La16Ta24As40O96", "method": "A stack is periodic, with two abrupt interfaces on AlGaAs₂(001), and has no native oxide, interlayer, hydrogen or fixed charge. Both of the channel's faces end in Al and Ga. The insulator has just enough extra anions to take the electrons of the faces' cut bonds. The channel is an unstrained, ordered cell of eight atoms, and not a random alloy. The insulator was melted and quenched between the faces by the learned potential PET-MAD, with every mass set to 25 u, under restraints that keep the channel whole, its back bonds free of anions, the anions apart and the film unpolarised. Then r²SCAN relaxed it for up to about eight steps at one k-point, with the channel's inner planes held, and lined up the two sides by the potentials at their atoms. The insulator's edges are medians over 6 cells of the glass alone, which PET-MAD quenched and r²SCAN relaxed. They are from PBE0 with 1/ε∞ of exact exchange, in one snapshot of PET-MAD's zero-point and 300 K vibrations. The channel's edges are HSE06's at r²SCAN's lattice, with the valence edge raised as spin–orbit coupling raises r²SCAN's. The code is our DFT code, but for the channel's lattice and spin–orbit shift and the glass's ε∞, which are VASP's.", "check_against_measurements": {"summary": "This method failed its check, against internal photoemission from one group on 12 channels and photoemission from seven groups on silicon. Between channels, a change in the insulator's conduction edge over the channel's valence edge was 0.68 eV off (root mean square), where 0.5 was allowed and predicting no change gives 0.70. A change of insulator was 0.69 eV off for electrons, against 0.64, and 0.87 for holes, against 0.92. Without silica, both were about twice as far off as predicting no change. Against internal photoemission, the conduction edges of insulators other than silica lay 0.5 eV too low on silicon, on average, and 0.5 eV too high on germanium. Barriers for holes were 0.7 eV too high on average, and Al₂O₃'s and HfO₂'s on silicon 0.9 to 2.3 eV too high. Nine of the alloy channels weren't compared, SiGe among them. The channel's gap, which the barrier for electrons subtracts, is unchecked, as are the density, the permittivity and the bonds.", "properties": {}}, "caveats": ["The potential feels no long-range field, and it sets where the ions near the interface end up, and so the interface's dipole. Melting eight pairs again in r²SCAN moved their mean barriers by up to 0.7 eV, and the standard errors leave that out.", "A stack has a gap if r²SCAN gives it over 0.3 eV at its one k-point. The others are averaged in, and the mean is unsound if they are the majority.", "By our own rule, a cell is partly crystallised if its cations' strongest Bragg peak is over half a perfect crystal's. Glassy ones have 0.15 to 0.4 of it, and some lie between.", "The hybrid's gaps of these glasses can miss those of real films by about 2 eV either way. Silica's is 9.9 eV against a measured 8.9 (Afanas'ev and Stesmans, 2000)."], "this_stack": {"electron_barrier_ev": 0.909, "hole_barrier_ev": 3.221, "r2scan_gap_at_one_k_point_ev": 1.9}, "mean_of_all_stacks": {"electron_barrier_ev": 1.019, "hole_barrier_ev": 3.111, "percent_with_a_gap": 100.0}, "partly_crystallised": false, "strongest_bragg_peak_of_the_cations": 0.229, "mean_atom_of_the_channel_faces": {"bonds_to_insulator_anions": 2.062, "bonds_to_insulator_cations": 0.0, "bonds_along_the_face": 0.0, "share_with_under_four_bonds": 0.0}, "largest_force_left_ev_angstrom": 0.07, "quench_ps": 13.8, "structure_from_learned_potential": {"lattice_angstrom": [[11.347, 0.0, 0.0], [0.0, 11.347, 0.0], [0.0, 0.0, 33.019]], "sites_fractional": [["Al", 0.0207, 0.0422, 0.4278], ["Ga", 0.2253, 0.2555, 0.4267], ["Al", 0.0129, 0.5227, 0.4293], ["Ga", 0.2255, 0.7227, 0.4352], ["Al", 0.51, 0.0177, 0.4295], ["Ga", 0.7343, 0.2206, 0.4226], ["Al", 0.5428, 0.5287, 0.4383], ["Ga", 0.722, 0.7571, 0.4301], ["As", 0.1164, 0.3875, 0.3838], ["As", 0.3738, 0.1381, 0.389], ["As", 0.1263, 0.879, 0.3926], ["As", 0.3767, 0.6185, 0.3939], ["As", 0.626, 0.3795, 0.3894], ["As", 0.8771, 0.1205, 0.3803], ["As", 0.6093, 0.8782, 0.384], ["As", 0.8678, 0.6337, 0.3896], ["Al", 0.0001, 0.2537, 0.3416], ["Ga", 0.2535, 0.0033, 0.346], ["Al", 0.9994, 0.7526, 0.3462], ["Ga", 0.2544, 0.5046, 0.3444], ["Al", 0.5011, 0.2554, 0.3446], ["Ga", 0.7446, 0.9936, 0.3419], ["Al", 0.4908, 0.7442, 0.3448], ["Ga", 0.7528, 0.5015, 0.3452], ["As", 0.1246, 0.125, 0.3007], ["As", 0.3754, 0.375, 0.3007], ["As", 0.1246, 0.625, 0.3007], ["As", 0.3754, 0.875, 0.3007], ["As", 0.6246, 0.125, 0.3007], ["As", 0.8754, 0.375, 0.3007], ["As", 0.6246, 0.625, 0.3007], ["As", 0.8754, 0.875, 0.3007], ["Al", 0.0, 0.0, 0.2577], ["Ga", 0.25, 0.25, 0.2577], ["Al", 0.0, 0.5, 0.2577], ["Ga", 0.25, 0.75, 0.2577], ["Al", 0.5, 0.0, 0.2577], ["Ga", 0.75, 0.25, 0.2577], ["Al", 0.5, 0.5, 0.2577], ["Ga", 0.75, 0.75, 0.2577], ["As", 0.1246, 0.375, 0.2148], ["As", 0.3754, 0.125, 0.2148], ["As", 0.1246, 0.875, 0.2148], ["As", 0.3754, 0.625, 0.2148], ["As", 0.6246, 0.375, 0.2148], ["As", 0.8754, 0.125, 0.2148], ["As", 0.6246, 0.875, 0.2148], ["As", 0.8754, 0.625, 0.2148], ["Al", 0.0, 0.25, 0.1718], ["Ga", 0.25, 0.0, 0.1718], ["Al", 0.0, 0.75, 0.1718], ["Ga", 0.25, 0.5, 0.1718], ["Al", 0.5, 0.25, 0.1718], ["Ga", 0.75, 0.0, 0.1718], ["Al", 0.5, 0.75, 0.1718], ["Ga", 0.75, 0.5, 0.1718], ["As", 0.1246, 0.125, 0.1289], ["As", 0.3754, 0.375, 0.1289], ["As", 0.1246, 0.625, 0.1289], ["As", 0.3754, 0.875, 0.1289], ["As", 0.6246, 0.125, 0.1289], ["As", 0.8754, 0.375, 0.1289], ["As", 0.6246, 0.625, 0.1289], ["As", 0.8754, 0.875, 0.1289], ["Al", 0.0007, 0.9993, 0.0859], ["Ga", 0.2555, 0.2461, 0.0843], ["Al", 0.0066, 0.4937, 0.0881], ["Ga", 0.2537, 0.7447, 0.0839], ["Al", 0.5092, 0.9922, 0.0836], ["Ga", 0.7474, 0.2533, 0.088], ["Al", 0.4977, 0.5026, 0.0838], ["Ga", 0.7464, 0.7545, 0.0847], ["As", 0.1276, 0.3735, 0.0432], ["As", 0.3863, 0.1196, 0.0399], ["As", 0.1151, 0.8651, 0.0421], ["As", 0.3885, 0.6332, 0.0371], ["As", 0.6243, 0.3706, 0.0415], ["As", 0.8809, 0.1395, 0.0473], ["As", 0.6297, 0.87, 0.0353], ["As", 0.8827, 0.6228, 0.049], ["Al", 0.9742, 0.279, 0.0002], ["Ga", 0.2614, 0.9745, 0.0047], ["Al", 0.0183, 0.7078, 0.9995], ["Ga", 0.2429, 0.5113, 0.0015], ["Al", 0.5435, 0.2155, 0.9965], ["Ga", 0.7611, 0.0226, 0.0028], ["Al", 0.474, 0.7872, 0.9791], ["Ga", 0.7768, 0.4855, 0.0073], ["O", 0.3743, 0.0519, 0.5612], ["O", 0.0846, 0.6436, 0.4504], ["O", 0.2268, 0.6097, 0.8092], ["O", 0.9145, 0.7086, 0.9598], ["O", 0.7586, 0.4324, 0.7263], ["O", 0.1069, 0.1576, 0.4461], ["La", 0.6149, 0.1362, 0.9038], ["O", 0.6153, 0.4184, 0.7996], ["O", 0.3245, 0.0982, 0.7921], ["O", 0.1503, 0.3448, 0.8674], ["O", 0.4198, 0.8012, 0.868], ["Ta", 0.0312, 0.0497, 0.938], ["O", 0.6468, 0.0854, 0.4437], ["O", 0.5572, 0.1715, 0.7162], ["O", 0.6724, 0.4157, 0.654], ["O", 0.9237, 0.4109, 0.6514], ["O", 0.3853, 0.4322, 0.8716], ["O", 0.1026, 0.9319, 0.7829], ["O", 0.629, 0.9857, 0.516], ["Ta", 0.0592, 0.726, 0.6912], ["O", 0.3513, 0.327, 0.5608], ["Ta", 0.9847, 0.2983, 0.6142], ["O", 0.6355, 0.6333, 0.8899], ["O", 0.1328, 0.1163, 0.7261], ["O", 0.2414, 0.3402, 0.4759], ["O", 0.6096, 0.1202, 0.8048], ["O", 0.7705, 0.8073, 0.8995], ["O", 0.7726, 0.5979, 0.7857], ["O", 0.9321, 0.3419, 0.887], ["O", 0.063, 0.8944, 0.9203], ["La", 0.4608, 0.9455, 0.8109], ["O", 0.8859, 0.5728, 0.8911], ["Ta", 0.2799, 0.6814, 0.539], ["O", 0.3389, 0.862, 0.9744], ["Ta", 0.8032, 0.5139, 0.6727], ["La", 0.2482, 0.7635, 0.9151], ["O", 0.5869, 0.1767, 0.5579], ["La", 0.78, 0.8299, 0.6377], ["O", 0.0416, 0.6342, 0.6407], ["O", 0.8249, 0.1443, 0.7433], ["Ta", 0.9838, 0.5253, 0.5251], ["La", 0.3586, 0.8457, 0.6303], ["O", 0.9473, 0.8419, 0.6929], ["O", 0.4432, 0.2174, 0.4948], ["Ta", 0.1726, 0.5368, 0.632], ["O", 0.9222, 0.5966, 0.7119], ["Ta", 0.1708, 0.771, 0.799], ["O", 0.06, 0.9026, 0.5505], ["Ta", 0.9352, 0.6048, 0.7723], ["O", 0.9548, 0.3962, 0.5588], ["Ta", 0.7934, 0.6603, 0.9252], ["O", 0.8389, 0.2264, 0.6043], ["La", 0.989, 0.2209, 0.5032], ["O", 0.5232, 0.6457, 0.7614], ["O", 0.6526, 0.1217, 0.9761], ["O", 0.7967, 0.6253, 0.6332], ["Ta", 0.243, 0.4708, 0.8467], ["O", 0.8344, 0.9717, 0.809], ["O", 0.2253, 0.5217, 0.6835], ["O", 0.2358, 0.7648, 0.4909], ["O", 0.8449, 0.2266, 0.829], ["O", 0.0465, 0.1845, 0.6473], ["O", 0.2638, 0.4204, 0.9543], ["Ta", 0.7643, 0.0286, 0.4878], ["O", 0.1893, 0.0589, 0.9632], ["La", 0.9374, 0.8723, 0.8601], ["O", 0.9791, 0.474, 0.7978], ["Ta", 0.007, 0.2147, 0.8624], ["La", 0.7793, 0.4305, 0.8474], ["O", 0.7397, 0.9886, 0.6829], ["O", 0.4509, 0.6796, 0.9391], ["O", 0.1823, 0.5778, 0.8871], ["Ta", 0.6407, 0.5137, 0.7545], ["O", 0.0652, 0.1725, 0.5687], ["O", 0.88, 0.644, 0.5192], ["Ta", 0.7739, 0.1144, 0.7947], ["O", 0.4332, 0.9868, 0.4737], ["O", 0.4266, 0.3146, 0.6528], ["O", 0.8231, 0.0835, 0.5404], ["O", 0.5423, 0.9149, 0.7344], ["La", 0.3275, 0.5558, 0.7451], ["O", 0.9519, 0.014, 0.4754], ["La", 0.2872, 0.2249, 0.9276], ["O", 0.3074, 0.402, 0.7962], ["Ta", 0.1647, 0.0834, 0.7782], ["O", 0.6829, 0.967, 0.5987], ["O", 0.8942, 0.0112, 0.9671], ["O", 0.9336, 0.9759, 0.6239], ["O", 0.9826, 0.7288, 0.8072], ["O", 0.2006, 0.9966, 0.6171], ["O", 0.3161, 0.8155, 0.7795], ["La", 0.9966, 0.8082, 0.4926], ["O", 0.567, 0.8724, 0.9439], ["La", 0.315, 0.1909, 0.6101], ["O", 0.1317, 0.6228, 0.977], ["O", 0.378, 0.7904, 0.562], ["La", 0.0521, 0.4629, 0.9299], ["O", 0.7898, 0.8649, 0.4687], ["O", 0.9833, 0.441, 0.4753], ["O", 0.4411, 0.0268, 0.6538], ["Ta", 0.0596, 0.0144, 0.5908], ["O", 0.432, 0.1534, 0.8763], ["O", 0.1071, 0.6806, 0.7458], ["Ta", 0.5643, 0.3094, 0.6789], ["O", 0.4992, 0.4371, 0.4765], ["O", 0.6753, 0.6404, 0.704], ["O", 0.8065, 0.202, 0.4733], ["La", 0.5155, 0.4803, 0.9282], ["La", 0.9457, 0.059, 0.6949], ["O", 0.5756, 0.8331, 0.6615], ["O", 0.0356, 0.2268, 0.9551], ["O", 0.9232, 0.0809, 0.8873], ["Ta", 0.5785, 0.0294, 0.6862], ["Ta", 0.5468, 0.7527, 0.712], ["O", 0.1112, 0.6148, 0.5425], ["O", 0.5191, 0.426, 0.7221], ["O", 0.3484, 0.546, 0.5215], ["O", 0.271, 0.631, 0.6014], ["O", 0.6308, 0.6433, 0.4503], ["Ta", 0.5686, 0.7971, 0.8939], ["O", 0.8969, 0.4023, 0.9821], ["O", 0.405, 0.7028, 0.6936], ["O", 0.1303, 0.1286, 0.8898], ["O", 0.6329, 0.1707, 0.6442], ["O", 0.7046, 0.5582, 0.9616], ["Ta", 0.3752, 0.371, 0.5073], ["Ta", 0.7078, 0.1222, 0.5894], ["O", 0.63, 0.3331, 0.8813], ["O", 0.1604, 0.8198, 0.852], ["O", 0.486, 0.2701, 0.9511], ["O", 0.0668, 0.1838, 0.8083], ["Ta", 0.4791, 0.0748, 0.5202], ["La", 0.4655, 0.2791, 0.8215], ["O", 0.6049, 0.9319, 0.8622], ["O", 0.1432, 0.3864, 0.6106], ["O", 0.1894, 0.8015, 0.6737]]}, "structure_after_r2scan": {"lattice_angstrom": [[11.347, 0.0, 0.0], [0.0, 11.347, 0.0], [0.0, 0.0, 33.019]], "sites_fractional": [["Al", 0.0205, 0.0383, 0.4273], ["Ga", 0.2248, 0.2521, 0.4272], ["Al", 0.0084, 0.5082, 0.4287], ["Ga", 0.2222, 0.7072, 0.439], ["Al", 0.5066, 0.0093, 0.428], ["Ga", 0.7296, 0.2158, 0.423], ["Al", 0.5457, 0.5198, 0.438], ["Ga", 0.722, 0.7495, 0.4307], ["As", 0.1184, 0.3825, 0.3829], ["As", 0.3724, 0.1354, 0.3891], ["As", 0.1246, 0.8682, 0.395], ["As", 0.3744, 0.612, 0.3954], ["As", 0.6273, 0.3754, 0.3884], ["As", 0.8757, 0.1189, 0.3807], ["As", 0.6111, 0.8715, 0.384], ["As", 0.87, 0.6306, 0.3902], ["Al", 0.9982, 0.2511, 0.3414], ["Ga", 0.2522, 1.0, 0.3463], ["Al", 0.9987, 0.7507, 0.3461], ["Ga", 0.2541, 0.503, 0.344], ["Al", 0.4997, 0.2532, 0.3442], ["Ga", 0.7437, 0.9918, 0.342], ["Al", 0.4883, 0.7408, 0.3451], ["Ga", 0.753, 0.4998, 0.3447], ["As", 0.1246, 0.125, 0.3007], ["As", 0.3754, 0.375, 0.3007], ["As", 0.1246, 0.625, 0.3007], ["As", 0.3754, 0.875, 0.3007], ["As", 0.6246, 0.125, 0.3007], ["As", 0.8754, 0.375, 0.3007], ["As", 0.6246, 0.625, 0.3007], ["As", 0.8754, 0.875, 0.3007], ["Al", 0.0, 0.0, 0.2577], ["Ga", 0.25, 0.25, 0.2577], ["Al", 0.0, 0.5, 0.2577], ["Ga", 0.25, 0.75, 0.2577], ["Al", 0.5, 0.0, 0.2577], ["Ga", 0.75, 0.25, 0.2577], ["Al", 0.5, 0.5, 0.2577], ["Ga", 0.75, 0.75, 0.2577], ["As", 0.1246, 0.375, 0.2148], ["As", 0.3754, 0.125, 0.2148], ["As", 0.1246, 0.875, 0.2148], ["As", 0.3754, 0.625, 0.2148], ["As", 0.6246, 0.375, 0.2148], ["As", 0.8754, 0.125, 0.2148], ["As", 0.6246, 0.875, 0.2148], ["As", 0.8754, 0.625, 0.2148], ["Al", 0.0, 0.25, 0.1718], ["Ga", 0.25, 0.0, 0.1718], ["Al", 0.0, 0.75, 0.1718], ["Ga", 0.25, 0.5, 0.1718], ["Al", 0.5, 0.25, 0.1718], ["Ga", 0.75, 0.0, 0.1718], ["Al", 0.5, 0.75, 0.1718], ["Ga", 0.75, 0.5, 0.1718], ["As", 0.1246, 0.125, 0.1289], ["As", 0.3754, 0.375, 0.1289], ["As", 0.1246, 0.625, 0.1289], ["As", 0.3754, 0.875, 0.1289], ["As", 0.6246, 0.125, 0.1289], ["As", 0.8754, 0.375, 0.1289], ["As", 0.6246, 0.625, 0.1289], ["As", 0.8754, 0.875, 0.1289], ["Al", 0.0, 0.9999, 0.0854], ["Ga", 0.2547, 0.247, 0.0845], ["Al", 0.0048, 0.4953, 0.0875], ["Ga", 0.2528, 0.7455, 0.0836], ["Al", 0.5085, 0.9931, 0.0831], ["Ga", 0.748, 0.253, 0.0878], ["Al", 0.4972, 0.5034, 0.0833], ["Ga", 0.7451, 0.7554, 0.0846], ["As", 0.128, 0.3751, 0.043], ["As", 0.3842, 0.1209, 0.04], ["As", 0.1132, 0.8648, 0.0413], ["As", 0.3879, 0.6355, 0.0364], ["As", 0.6243, 0.3708, 0.0416], ["As", 0.8823, 0.1414, 0.0464], ["As", 0.6292, 0.871, 0.0345], ["As", 0.88, 0.6245, 0.0483], ["Al", 0.9761, 0.2821, 0.9994], ["Ga", 0.2593, 0.9763, 0.004], ["Al", 0.0159, 0.7081, 0.9985], ["Ga", 0.2415, 0.5141, 0.0004], ["Al", 0.5413, 0.217, 0.9968], ["Ga", 0.761, 0.0253, 0.0017], ["Al", 0.4708, 0.7893, 0.9783], ["Ga", 0.775, 0.4865, 0.0063], ["O", 0.3672, 0.0391, 0.559], ["O", 0.0835, 0.6127, 0.4603], ["O", 0.2302, 0.6159, 0.8069], ["O", 0.9119, 0.7062, 0.9587], ["O", 0.7534, 0.4291, 0.7245], ["O", 0.1081, 0.1521, 0.4464], ["La", 0.6102, 0.1412, 0.9034], ["O", 0.6147, 0.4217, 0.7983], ["O", 0.3287, 0.102, 0.7899], ["O", 0.1482, 0.3498, 0.8653], ["O", 0.4168, 0.8071, 0.8674], ["Ta", 0.0303, 0.0538, 0.9361], ["O", 0.6428, 0.0776, 0.4427], ["O", 0.5612, 0.1634, 0.7146], ["O", 0.6755, 0.405, 0.6529], ["O", 0.9268, 0.4058, 0.6471], ["O", 0.3832, 0.4417, 0.8686], ["O", 0.1024, 0.9366, 0.7772], ["O", 0.6239, 0.9743, 0.5146], ["Ta", 0.0653, 0.7126, 0.6869], ["O", 0.3596, 0.3238, 0.5595], ["Ta", 0.986, 0.2928, 0.6089], ["O", 0.6327, 0.6371, 0.8887], ["O", 0.1377, 0.1245, 0.723], ["O", 0.2456, 0.3415, 0.4754], ["O", 0.6107, 0.1273, 0.8039], ["O", 0.7685, 0.8093, 0.8991], ["O", 0.7745, 0.596, 0.7837], ["O", 0.9306, 0.3416, 0.8855], ["O", 0.0624, 0.8979, 0.9185], ["La", 0.4648, 0.9496, 0.8085], ["O", 0.8816, 0.5733, 0.8896], ["Ta", 0.2945, 0.6683, 0.5399], ["O", 0.3363, 0.8647, 0.9732], ["Ta", 0.8074, 0.5013, 0.6708], ["La", 0.2466, 0.7677, 0.913], ["O", 0.5782, 0.1627, 0.5582], ["La", 0.7825, 0.8192, 0.6377], ["O", 0.0386, 0.6419, 0.6324], ["O", 0.8305, 0.1392, 0.741], ["Ta", 0.0085, 0.521, 0.5182], ["La", 0.3602, 0.8429, 0.6296], ["O", 0.9464, 0.823, 0.6917], ["O", 0.4405, 0.2038, 0.493], ["Ta", 0.1662, 0.5378, 0.6254], ["O", 0.9272, 0.5819, 0.7097], ["Ta", 0.1693, 0.777, 0.7957], ["O", 0.0589, 0.9028, 0.5512], ["Ta", 0.9385, 0.6047, 0.7699], ["O", 0.977, 0.393, 0.5532], ["Ta", 0.7896, 0.6604, 0.9241], ["O", 0.8351, 0.2338, 0.5958], ["La", 0.9812, 0.2181, 0.5019], ["O", 0.5164, 0.6436, 0.7605], ["O", 0.6501, 0.1236, 0.9761], ["O", 0.7898, 0.6158, 0.6333], ["Ta", 0.2399, 0.4768, 0.8439], ["O", 0.8304, 0.9753, 0.8089], ["O", 0.1972, 0.5434, 0.6801], ["O", 0.2359, 0.7523, 0.4933], ["O", 0.8485, 0.2298, 0.8257], ["O", 0.0303, 0.1708, 0.6426], ["O", 0.2644, 0.4251, 0.9527], ["Ta", 0.7596, 0.0211, 0.487], ["O", 0.1874, 0.061, 0.9626], ["La", 0.935, 0.8728, 0.8589], ["O", 0.9842, 0.4784, 0.7976], ["Ta", 0.0095, 0.2178, 0.8599], ["La", 0.7797, 0.4316, 0.8455], ["O", 0.7462, 0.9803, 0.6829], ["O", 0.4487, 0.6827, 0.938], ["O", 0.1783, 0.5826, 0.8849], ["Ta", 0.6397, 0.5168, 0.753], ["O", 0.0657, 0.1685, 0.5665], ["O", 0.9032, 0.6386, 0.521], ["Ta", 0.7744, 0.1173, 0.7924], ["O", 0.4281, 0.973, 0.4716], ["O", 0.4301, 0.3065, 0.6532], ["O", 0.8185, 0.071, 0.5395], ["O", 0.5453, 0.9134, 0.7341], ["La", 0.3202, 0.5554, 0.7419], ["O", 0.948, 0.0104, 0.4742], ["La", 0.2836, 0.2293, 0.9275], ["O", 0.3028, 0.4045, 0.7934], ["Ta", 0.1698, 0.0874, 0.7746], ["O", 0.6857, 0.9638, 0.6], ["O", 0.8941, 0.017, 0.9656], ["O", 0.9358, 0.9635, 0.6245], ["O", 0.9813, 0.7331, 0.8039], ["O", 0.2012, 0.9977, 0.6176], ["O", 0.3163, 0.8233, 0.7783], ["La", 0.9967, 0.8111, 0.4939], ["O", 0.5638, 0.8749, 0.9434], ["La", 0.3248, 0.185, 0.6081], ["O", 0.13, 0.6241, 0.9762], ["O", 0.3876, 0.7834, 0.5622], ["La", 0.0494, 0.4663, 0.9275], ["O", 0.7903, 0.8568, 0.4691], ["O", 0.9717, 0.42, 0.4715], ["O", 0.4443, 0.0266, 0.6504], ["Ta", 0.0593, 0.0141, 0.592], ["O", 0.4297, 0.1611, 0.8756], ["O", 0.1084, 0.6784, 0.7439], ["Ta", 0.5662, 0.3056, 0.6804], ["O", 0.5115, 0.4198, 0.475], ["O", 0.6732, 0.6432, 0.7047], ["O", 0.7964, 0.1952, 0.4743], ["La", 0.5113, 0.482, 0.9261], ["La", 0.9525, 0.0418, 0.6954], ["O", 0.5742, 0.8357, 0.6614], ["O", 0.0386, 0.2318, 0.9541], ["O", 0.9254, 0.0838, 0.8853], ["Ta", 0.5853, 0.0243, 0.6819], ["Ta", 0.5438, 0.7527, 0.7121], ["O", 0.1346, 0.5897, 0.548], ["O", 0.5164, 0.4242, 0.7214], ["O", 0.3706, 0.5405, 0.5198], ["O", 0.2878, 0.6238, 0.6026], ["O", 0.6303, 0.6364, 0.451], ["Ta", 0.5656, 0.8001, 0.8934], ["O", 0.8968, 0.4046, 0.9815], ["O", 0.4025, 0.7023, 0.6923], ["O", 0.131, 0.1333, 0.8889], ["O", 0.6407, 0.164, 0.6438], ["O", 0.7006, 0.5586, 0.9605], ["Ta", 0.3838, 0.3624, 0.5057], ["Ta", 0.7065, 0.1183, 0.5879], ["O", 0.6283, 0.3379, 0.8803], ["O", 0.1567, 0.8242, 0.8489], ["O", 0.4841, 0.273, 0.9514], ["O", 0.0725, 0.1834, 0.8066], ["Ta", 0.4731, 0.0598, 0.5182], ["La", 0.4632, 0.2845, 0.8198], ["O", 0.603, 0.936, 0.862], ["O", 0.1466, 0.3769, 0.6118], ["O", 0.1872, 0.8042, 0.6721]]}, "definitions": "The barrier for holes is the channel's valence edge less the insulator's, and that for electrons is the insulator's conduction edge less the channel's. By our own rule, the glass's valence edge passes over one filled level for every 20 anions, which in oxides usually puts it 0.2 to 0.7 eV under the highest, and with nitrogen can put it further. Its conduction edge passes over up to as many empty levels that are spread over fewer than ten atoms.", "run_times": ["r²SCAN and HSE06 on the channel's crystal in our DFT code (8 atoms): 41 s on 16 vCPUs (AMD EPYC).", "melt, quench and vibrations of the glass with PET-MAD, 6 runs (93 atoms): 1,301 to 1,402 s each on 4 vCPUs (AMD EPYC).", "r²SCAN relaxation of the glass in our DFT code, 6 runs (93 atoms): 274 to 782 s each on 16 vCPUs (AMD EPYC, Intel Xeon).", "levels of the glass in our DFT code, once with HSE06 and twice with dielectric-dependent PBE0, 6 runs (93 atoms): 253 to 1,895 s each on 16 vCPUs (AMD EPYC, Intel Xeon).", "melt and quench of the insulator on the channel with PET-MAD, 10 runs (224 atoms): 870 to 2,498 s each on 16 vCPUs (AMD EPYC, Intel Xeon).", "r²SCAN relaxation of the stack in our DFT code, 10 runs (224 atoms): 222 to 834 s each on 16 vCPUs (AMD EPYC, Intel Xeon)."]}